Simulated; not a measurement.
{"series": "Core levels after adsorption of AlCl3 on amorphous HfO₂", "what_changes": "how the surface is ended", "about": "These values are gathered from the members' own records, and the series may have further members that aren't given here. A pair of members is compared in the methods that have both. The methods disagree on it if two put it in opposite orders, each by more than any stated margin, and it's otherwise too close to tell if one is within that margin. Signs are counted likewise. A percentage is null where the mean size is within the margin. Agreement between methods doesn't show that they're right.", "quantities": [{"quantity": "Al 2p3/2 binding energy from the clean face's vacuum level, in eV", "methods_and_checks": ["Plane-wave PAW DFT in VASP 6.6.1, as the difference of total energies with and without a core hole, corrected on a surface for the hole's periodic images. Each functional takes the same structure, which r²SCAN+rVV10 in our DFT code relaxed, mostly from a learned potential's proposal. Each element's binding energies are tied to one measured line, so the functionals' agreement on their size shows little, and it's their changes between members that test them. The runs have a frozen core, and on our test molecules r²SCAN's 2p shifts of Al, Si, P and S were on average 6 to 7% larger than all-electron PySCF's, by up to 0.6 eV, and some metals' were off by as large a share or more. A small shift whose initial- and final-state parts nearly cancel can be off by a larger one. A member with unlike atoms of an element gives the sort that its note names. Unless the quantity names an element, that atom can be of another element from one member to the next, as the one that binds comes first. Outside metals each face has its own zero, its vacuum level, so a change of binding energy between faces includes that of their potentials, and spectra wouldn't show it as it stands. Members can differ in their site and coverage, and their own records have the known errors."], "members": [{"member": "amorphous HfO₂ with 6.7 F per nm²", "note": "2p3/2 of Al in AlCl3, bonded to 3 Cl, and to F of the surface; its sort is unchecked against measurements", "r²SCAN": 81.79, "HSE06": 81.79, "PBEsol": 81.46}, {"member": "amorphous HfO₂ with 6.7 OH per nm²", "note": "2p3/2 of Al in AlCl3, bonded to 3 Cl, and to O of the surface; its sort is unchecked against measurements", "r²SCAN": 79.52, "HSE06": 79.5, "PBEsol": 79.25}], "agreement": {"margin": 0.1, "all methods": {"on_each_member's_sign": {"agree": 2, "disagree": 0}, "on_each_pair's_order": {"agree": 1, "disagree": 0}}, "HSE06 against r²SCAN": {"on_each_member's_sign": {"agree": 2, "disagree": 0}, "on_each_pair's_order": {"agree": 1, "disagree": 0}, "mean_difference": -0.01, "mean_absolute_difference_as_percent_of_the_mean_size": 0.0, "mean_absolute_difference_in_changes_between_members_as_percent_of_their_mean_size": 0.9}, "PBEsol against r²SCAN": {"on_each_member's_sign": {"agree": 2, "disagree": 0}, "on_each_pair's_order": {"agree": 1, "disagree": 0}, "mean_difference": -0.3, "mean_absolute_difference_as_percent_of_the_mean_size": 0.4, "mean_absolute_difference_in_changes_between_members_as_percent_of_their_mean_size": 2.6}}}, {"quantity": "shift from free AlCl3's Al bonded to 3 Cl, in eV", "methods_and_checks": ["Plane-wave PAW DFT in VASP 6.6.1, as the difference of total energies with and without a core hole, corrected on a surface for the hole's periodic images. Each functional takes the same structure, which r²SCAN+rVV10 in our DFT code relaxed, mostly from a learned potential's proposal. Each element's binding energies are tied to one measured line, so the functionals' agreement on their size shows little, and it's their changes between members that test them. The runs have a frozen core, and on our test molecules r²SCAN's 2p shifts of Al, Si, P and S were on average 6 to 7% larger than all-electron PySCF's, by up to 0.6 eV, and some metals' were off by as large a share or more. A small shift whose initial- and final-state parts nearly cancel can be off by a larger one. A member with unlike atoms of an element gives the sort that its note names. Unless the quantity names an element, that atom can be of another element from one member to the next, as the one that binds comes first. Outside metals each face has its own zero, its vacuum level, so a change of binding energy between faces includes that of their potentials, and spectra wouldn't show it as it stands. Members can differ in their site and coverage, and their own records have the known errors."], "members": [{"member": "amorphous HfO₂ with 6.7 F per nm²", "note": "2p3/2 of Al in AlCl3, bonded to 3 Cl, and to F of the surface; counted from free AlCl3's Al bonded to 3 Cl; its sort is unchecked against measurements", "r²SCAN": -0.85, "HSE06": -0.85, "PBEsol": -0.95}, {"member": "amorphous HfO₂ with 6.7 OH per nm²", "note": "2p3/2 of Al in AlCl3, bonded to 3 Cl, and to O of the surface; counted from free AlCl3's Al bonded to 3 Cl; its sort is unchecked against measurements", "r²SCAN": -3.12, "HSE06": -3.14, "PBEsol": -3.16}], "agreement": {"margin": 0.1, "all methods": {"on_each_member's_sign": {"agree": 2, "disagree": 0}, "on_each_pair's_order": {"agree": 1, "disagree": 0}}, "HSE06 against r²SCAN": {"on_each_member's_sign": {"agree": 2, "disagree": 0}, "on_each_pair's_order": {"agree": 1, "disagree": 0}, "mean_difference": -0.01, "mean_absolute_difference_as_percent_of_the_mean_size": 0.5, "mean_absolute_difference_in_changes_between_members_as_percent_of_their_mean_size": 0.9}, "PBEsol against r²SCAN": {"on_each_member's_sign": {"agree": 2, "disagree": 0}, "on_each_pair's_order": {"agree": 1, "disagree": 0}, "mean_difference": -0.07, "mean_absolute_difference_as_percent_of_the_mean_size": 3.5, "mean_absolute_difference_in_changes_between_members_as_percent_of_their_mean_size": 2.6}}}, {"quantity": "Cl 2p3/2 binding energy from the clean face's vacuum level, in eV", "methods_and_checks": ["Plane-wave PAW DFT in VASP 6.6.1, as the difference of total energies with and without a core hole, corrected on a surface for the hole's periodic images. Each functional takes the same structure, which r²SCAN+rVV10 in our DFT code relaxed, mostly from a learned potential's proposal. Each element's binding energies are tied to one measured line, so the functionals' agreement on their size shows little, and it's their changes between members that test them. The runs have a frozen core, and on our test molecules r²SCAN's 2p shifts of Al, Si, P and S were on average 6 to 7% larger than all-electron PySCF's, by up to 0.6 eV, and some metals' were off by as large a share or more. A small shift whose initial- and final-state parts nearly cancel can be off by a larger one. A member with unlike atoms of an element gives the sort that its note names. Unless the quantity names an element, that atom can be of another element from one member to the next, as the one that binds comes first. Outside metals each face has its own zero, its vacuum level, so a change of binding energy between faces includes that of their potentials, and spectra wouldn't show it as it stands. Members can differ in their site and coverage, and their own records have the known errors."], "members": [{"member": "amorphous HfO₂ with 6.7 F per nm²", "note": "2p3/2 of Cl in AlCl3, bonded to Al, and to Hf of the surface; its sort is unchecked against measurements", "r²SCAN": 205.91, "HSE06": 205.95, "PBEsol": 205.86}, {"member": "amorphous HfO₂ with 6.7 OH per nm²", "note": "2p3/2 of Cl in AlCl3, bonded to Al, and to Hf of the surface; its sort is unchecked against measurements", "r²SCAN": 203.77, "HSE06": 203.77, "PBEsol": 203.72}], "agreement": {"margin": 0.1, "all methods": {"on_each_member's_sign": {"agree": 2, "disagree": 0}, "on_each_pair's_order": {"agree": 1, "disagree": 0}}, "HSE06 against r²SCAN": {"on_each_member's_sign": {"agree": 2, "disagree": 0}, "on_each_pair's_order": {"agree": 1, "disagree": 0}, "mean_difference": 0.02, "mean_absolute_difference_as_percent_of_the_mean_size": 0.0, "mean_absolute_difference_in_changes_between_members_as_percent_of_their_mean_size": 1.9}, "PBEsol against r²SCAN": {"on_each_member's_sign": {"agree": 2, "disagree": 0}, "on_each_pair's_order": {"agree": 1, "disagree": 0}, "mean_difference": -0.05, "mean_absolute_difference_as_percent_of_the_mean_size": 0.0, "mean_absolute_difference_in_changes_between_members_as_percent_of_their_mean_size": 0.0}}}, {"quantity": "shift from free AlCl3's Cl bonded to Al, in eV", "methods_and_checks": ["Plane-wave PAW DFT in VASP 6.6.1, as the difference of total energies with and without a core hole, corrected on a surface for the hole's periodic images. Each functional takes the same structure, which r²SCAN+rVV10 in our DFT code relaxed, mostly from a learned potential's proposal. Each element's binding energies are tied to one measured line, so the functionals' agreement on their size shows little, and it's their changes between members that test them. The runs have a frozen core, and on our test molecules r²SCAN's 2p shifts of Al, Si, P and S were on average 6 to 7% larger than all-electron PySCF's, by up to 0.6 eV, and some metals' were off by as large a share or more. A small shift whose initial- and final-state parts nearly cancel can be off by a larger one. A member with unlike atoms of an element gives the sort that its note names. Unless the quantity names an element, that atom can be of another element from one member to the next, as the one that binds comes first. Outside metals each face has its own zero, its vacuum level, so a change of binding energy between faces includes that of their potentials, and spectra wouldn't show it as it stands. Members can differ in their site and coverage, and their own records have the known errors."], "members": [{"member": "amorphous HfO₂ with 6.7 F per nm²", "note": "2p3/2 of Cl in AlCl3, bonded to Al, and to Hf of the surface; counted from free AlCl3's Cl bonded to Al; its sort is unchecked against measurements", "r²SCAN": -0.52, "HSE06": -0.48, "PBEsol": -0.58}, {"member": "amorphous HfO₂ with 6.7 OH per nm²", "note": "2p3/2 of Cl in AlCl3, bonded to Al, and to Hf of the surface; counted from free AlCl3's Cl bonded to Al; its sort is unchecked against measurements", "r²SCAN": -2.66, "HSE06": -2.66, "PBEsol": -2.72}], "agreement": {"margin": 0.1, "all methods": {"on_each_member's_sign": {"agree": 2, "disagree": 0}, "on_each_pair's_order": {"agree": 1, "disagree": 0}}, "HSE06 against r²SCAN": {"on_each_member's_sign": {"agree": 2, "disagree": 0}, "on_each_pair's_order": {"agree": 1, "disagree": 0}, "mean_difference": 0.02, "mean_absolute_difference_as_percent_of_the_mean_size": 1.3, "mean_absolute_difference_in_changes_between_members_as_percent_of_their_mean_size": 1.9}, "PBEsol against r²SCAN": {"on_each_member's_sign": {"agree": 2, "disagree": 0}, "on_each_pair's_order": {"agree": 1, "disagree": 0}, "mean_difference": -0.06, "mean_absolute_difference_as_percent_of_the_mean_size": 3.8, "mean_absolute_difference_in_changes_between_members_as_percent_of_their_mean_size": 0.0}}}, {"quantity": "shift from the substrate's own line, of a surface atom that the species has changed, in eV", "methods_and_checks": ["Plane-wave PAW DFT in VASP 6.6.1, as the difference of total energies with and without a core hole, corrected on a surface for the hole's periodic images. Each functional takes the same structure, which r²SCAN+rVV10 in our DFT code relaxed, mostly from a learned potential's proposal. Each element's binding energies are tied to one measured line, so the functionals' agreement on their size shows little, and it's their changes between members that test them. The runs have a frozen core, and on our test molecules r²SCAN's 2p shifts of Al, Si, P and S were on average 6 to 7% larger than all-electron PySCF's, by up to 0.6 eV, and some metals' were off by as large a share or more. A small shift whose initial- and final-state parts nearly cancel can be off by a larger one. A member with unlike atoms of an element gives the sort that its note names. Unless the quantity names an element, that atom can be of another element from one member to the next, as the one that binds comes first. Outside metals each face has its own zero, its vacuum level, so a change of binding energy between faces includes that of their potentials, and spectra wouldn't show it as it stands. Members can differ in their site and coverage, and their own records have the known errors."], "members": [{"member": "amorphous HfO₂ with 6.7 F per nm²", "note": "4f7/2 of surface Hf bonded to 3 O and 3 F, and to Cl of the species; its sort is unchecked against measurements", "r²SCAN": 0.79, "HSE06": 0.82, "PBEsol": 0.73}, {"member": "amorphous HfO₂ with 6.7 OH per nm²", "note": "4f7/2 of surface Hf bonded to 6 O, and to Cl of the species; its sort is unchecked against measurements", "r²SCAN": 0.33, "HSE06": 0.35, "PBEsol": 0.31}], "agreement": {"margin": 0.1, "all methods": {"on_each_member's_sign": {"agree": 2, "disagree": 0}, "on_each_pair's_order": {"agree": 1, "disagree": 0}}, "HSE06 against r²SCAN": {"on_each_member's_sign": {"agree": 2, "disagree": 0}, "on_each_pair's_order": {"agree": 1, "disagree": 0}, "mean_difference": 0.025, "mean_absolute_difference_as_percent_of_the_mean_size": 4.5, "mean_absolute_difference_in_changes_between_members_as_percent_of_their_mean_size": 2.2}, "PBEsol against r²SCAN": {"on_each_member's_sign": {"agree": 2, "disagree": 0}, "on_each_pair's_order": {"agree": 1, "disagree": 0}, "mean_difference": -0.04, "mean_absolute_difference_as_percent_of_the_mean_size": 7.1, "mean_absolute_difference_in_changes_between_members_as_percent_of_their_mean_size": 8.7}}}]}